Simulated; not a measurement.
{"formula": "BaW2TeO9", "space_group": "P2_1", "property": "point defect", "of": {"defect": "Ni on Te's site"}, "method": {"name": "r²SCAN supercell at one k-point, searched from several starting structures in PBEsol, corrected for its size, and set against HSE06's band edges", "program": "VASP 6.6.1, with our DFT code for the band edges and the permittivity, and pydefect 0.10.1 for the correction", "known_error": "Twenty-nine levels of Ti to Cu, nearly all in tetrahedral semiconductors, were 0.2 eV from measured ones on average, but both in gaps of over 3.5 eV were 0.8 too high; formation energies were 0.5 eV off for Schottky and Frenkel pairs, nearly all in halides, and a like calculation of neutral oxygen vacancies was 0.8 eV off."}, "notes": ["Charges from +4 to −4 were calculated, in a supercell of 104 atoms whose images lie 11.6 Å apart. There, at one mean-value k-point, away from Γ, VASP relaxed 48 defect structures with PBEsol, and then, with r²SCAN, the best at each charge that the defect held. A relaxation stops, often at its first step in the second functional, once it is predicted to gain under 4 meV more in the first or 8 meV in the second, and that gain is counted. One that runs out of steps may have up to 50 meV left. The size correction (after Kumagai and Oba) uses a static permittivity of 13 to 23 by axis.", "The band edges are HSE06's, by our DFT code, 4.6 eV apart. Aligned by the mean electrostatic potential, HSE06's valence-band top lies 0.60 eV below r²SCAN's, and its conduction-band bottom 0.42 eV above r²SCAN's, whose gap is 3.59 eV with the supercell's settings. These values leave out spin–orbit coupling, which narrows the ground state's gap by 0.08 eV. Unless it is said below, a deep level stays put while those edges move, so its depth changes by that edge's shift.", "The remaining notes are on the crystal's structure and ground state.", "A real form can lie above another if it is made at high pressure or temperature. DFT can also misrank two forms, as r²SCAN puts rutile above anatase, and hcp Co above bcc.", "In a wide-gap oxide of Ti, V, Nb, Ta, Mo or W, the gap in r²SCAN is typically 0 to 15% below the measured edge of absorption, by our tests."], "caution": "Some of these results are doubtful; see the notes after them.", "structure": {"cell": {"a": 5.518, "b": 7.471, "c": 8.914, "beta": 90.38}, "sites": [["Ba", "2a", 0.2339, 0, 0.4372], ["W", "2a", 0.2797, 0.5201, 0.2638], ["W", "2a", 0.2777, 0.6985, 0.8243], ["Te", "2a", 0.1231, 0.2588, 0.9134], ["O", "2a", 0.0117, 0.144, 0.7037], ["O", "2a", 0.0399, 0.4813, 0.8289], ["O", "2a", 0.0494, 0.3413, 0.1254], ["O", "2a", 0.2074, 0.6779, 0.0564], ["O", "2a", 0.2123, 0.7195, 0.6314], ["O", "2a", 0.2692, 0.3719, 0.416], ["O", "2a", 0.4668, 0.9047, 0.8562], ["O", "2a", 0.4826, 0.0463, 0.1712], ["O", "2a", 0.478, 0.6844, 0.3334]], "relaxed_in": "r²SCAN", "starting_structure": "a measured one from the Crystallography Open Database"}, "values": {"stable_charges": null, "transition_levels": null, "formation_energy_with_fermi_level_at_valence_band_top_eV": null, "formation_energy_with_fermi_level_in_mid_gap_eV": null}, "ground_state": {"method": "r²SCAN", "program": "our DFT code", "energy_above_hull_meV_per_atom": 8, "magnetic_order": "none"}, "notes_on_the_results": {"notes": ["The defect's levels aren't settled, since at a charge of −4 a run didn't finish or didn't settle, and at a charge of +4 the whole cell rearranged. Started from the same rearrangement, the perfect supercell gains nothing that matters in PBEsol, so the rearrangement is the defect's own, and reaches too far for this cell.", "The study goes on without counting those runs of the defect, so none of the numbers below is settled. As the Fermi level rises through the gap, the defect's charge goes from +3 to +2, then +1, then 0, then −1, then −2, then −3, then −4. (+3/+2) lies 0.63 eV above the valence-band top and 3.98 eV below the conduction-band bottom. (+2/+1) lies 0.65 eV above the valence-band top and 3.96 eV below the conduction-band bottom. (+1/0) lies 0.68 eV above the valence-band top and 3.93 eV below the conduction-band bottom. (0/−1) lies 1.28 eV above the valence-band top and 3.33 eV below the conduction-band bottom. (−1/−2) lies 2.21 eV above the valence-band top and 2.40 eV below the conduction-band bottom. (−2/−3) lies 3.77 eV above the valence-band top and 0.84 eV below the conduction-band bottom. (−3/−4) lies 4.55 eV above the valence-band top and 0.06 eV below the conduction-band bottom.", "At a charge of −2, with two unpaired electrons and 84% of the atoms' spin on one Ni, it has 4 O at 1.88 to 2.08 Å, where Te had 4 O at 1.88 to 2.14 Å, and lies 0.3 Å off the site. At a charge of −3, with one unpaired electron and 72% of the atoms' spin on one Ni, it has 5 O at 1.92 to 2.23 Å, where Te had 4 O at 1.88 to 2.14 Å (of which 1 O is now 3.74 Å away), and lies 2.4 Å off the site. At a charge of −1, with one unpaired electron and 82% of the atoms' spin on one Ni, it has 4 O at 1.78 to 1.89 Å, where Te had 4 O at 1.88 to 2.14 Å, and lies 0.6 Å off the site. At a charge of 0, with two unpaired electrons and 57% of the atoms' spin on one Ni, it has 4 O at 1.72 to 1.83 Å, where Te had 4 O at 1.88 to 2.14 Å, and lies 0.8 Å off the site. At a charge of −4, it has 4 O at 1.91 to 2.08 Å, where Te had 4 O at 1.88 to 2.14 Å (of which 1 O is now 3.66 Å away), and lies 2.3 Å off the site.", "Formation energy, not settled: 2.61 eV with the Fermi level in mid-gap (1.77 eV at the valence-band top and −2.90 eV at the conduction-band bottom), under the conditions of growth that favour the defect most, with chemical potentials, counted from the elements at 0 K, of −1.60 eV for Ni and −0.97 eV for Te, in equilibrium with O₂ gas at 1000 K and 1 bar, solid TeO₂ from the Materials Project, solid WO₃ from the Materials Project and solid NiWO₄ from the Materials Project. Where the energy is below zero, the defect would form until it had moved the Fermi level.", "At a charge of −1 the defect can capture an electron from the conduction-band bottom, which frees 2.40 eV. Its luminescence isn't settled, since its levels aren't, so these numbers are only for information. The atoms then move, by 5.2 amu^½ Å in mass-weighted distance, and give 1.30 eV to phonons, so the emission peaks at 1.10 eV. Of that relaxation, 0.32 eV is the correction for the cell's size, mostly for the ions' polarisation beyond it. The motion and its forces are only those within the cell. By the forces that set off that motion, the phonons' mean energy is 65 meV, and so the Huang–Rhys factor is 20. That makes the band 0.68 eV wide at half its height in the cold, and 0.74 eV at 300 K. The two states' parabolas cross 0.24 eV up, which is the classical barrier to capture without light. Any error in HSE06's gap passes into these energies.", "At a charge of +4 and −4 at least one starting structure didn't settle, or rearranged the whole cell, and is left out. Where Ni has a partly filled d or f shell, its levels are less sure, since r²SCAN misplaces such a shell. The spin isn't settled, since with three unpaired electrons the charge of +3 lies only about 0.12 eV higher than with one; and with four unpaired electrons the charge of +2 lies only about 0.14 eV higher than with none. That near the conduction-band bottom, and at so high a charge, (−3/−4) may not lie in the gap at all, given the error of the correction for the cell's size. Not every starting structure settled in the search for a distortion that traps a hole at a charge of −4, so a lower state at a charge of −3 may have been missed.", "These further numbers aren't settled. Another state at a charge of +4 isn't counted, since the whole cell rearranged. If it is counted, then by r²SCAN's own states, at +4, +3, +2, +1, 0, −1, −2, −3 and −4, the uncounted state at a charge of +4 misses being stable by 0.06 eV. At a charge of −3 the search for a trapped hole found one that is bound by 3.79 eV, but its level reached the gap's other edge, where this method can't follow it. The distortion that traps the hole costs 0.45 eV, so that its light would peak at 0.38 eV.", "At a charge of −3 and −4 it has moved so far that it is really an interstitial beside a vacancy. Only the nearest neighbours are listed, so longer bonds may be left out.", "The remaining notes are on the crystal's structure and ground state.", "The crystal lies 8 meV per atom above another structure of this formula, in space group Pnma."]}, "run_times": {"this_property": ["Our DFT code, HSE06 single point with band energies (26 atoms, 16 k-points, bands at 5 k-points): 3.2 min on 16 vCPUs (AMD EPYC).", "Our DFT code, r²SCAN single point with band energies (26 atoms, 48 k-points, bands at 4 k-points): 15 s on 16 vCPUs (AMD EPYC).", "Our DFT code, r²SCAN DFPT Γ-point phonons, permittivity and Born charges with their ground state (26 atoms, 24 k-points, further k-points of its own for the field's response): 88 s on 16 vCPUs (AMD EPYC).", "pydefect, finite-size charge corrections, 67 runs: 2 to 5 s each on 4 vCPUs, summing to 3.1 min.", "Its runs, timed or not, include those on the perfect crystal, and any on an element, but not those behind its hull of competing phases."]}}